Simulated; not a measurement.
{"subject": "A step of wet etching: the Si–Ge bond of SiH(OH)₂–GeH₃, attacked in water by ClO⁻, as an oxidant, with 3 further water molecules", "context": "The cluster is a free molecule that stands for one site of SiGe, with no lattice to hold it. The etchant is met in alkaline hypochlorite. Clusters and etchants are crossed systematically, so this needn't be a workable etch, and one step's rate isn't a film's etch rate.", "cluster_smiles": "O[SiH:1](O)[GeH3:2]", "etchant_smiles": "[O-:3][Cl:4]", "numbered_atoms": "1 is the centre, 2 leaves it, and 3 or an atom like it attacks, and parts from 4. Protons on N, O, S and halogens are free to move, so the names are of the starting forms.", "total_charge": -1, "method": {"search": "A learned potential (OrbMol-v2), with a correction for the solvent that we fitted to DFT, searched at random for the complexes, intermediates and saddles, with protons passing directly or by way of the other molecules. It kept only paths on which the named etchant breaks the named bond, though a water may bind the centre too, and which leave the cluster's other bonds whole. So an attack by another of the molecules, on another bond or on a capping group may be faster. Most of that search ran on a quicker network that we taught to copy the potential, which then refined the lowest. All structures are closed shells, so no path by way of radicals, or of the solid's own electrons and holes, was searched.", "structures_and_vibrations": "B3LYP-D4 in PySCF, in a C-PCM continuum of water with SMD's radii (but at least 2 Å for metals), then converged the lowest candidates, followed each saddle downhill to both its ends by relaxations in short steps, and gave the vibrations, by differences of its forces. Its basis is def2-SVP on H to F, and def2-TZVP on heavier atoms without the main groups' f functions, with diffuse functions on N, chalcogens and halogens. Every structure, vibration and energy here is from DFT or beyond. ", "energies": "Final energies are single points by PySCF, in the def2-TZVPD basis with density fitting, in SMD's continuum of water at 25 °C, with SMD18's radii for Br and I and at least 2 Å for each metal. Elements past Kr have def2's scalar-relativistic core potentials, and there is no other relativity, no spin–orbit coupling and no counterpoise correction. The second continuum is C-PCM, with 1.2 times the van der Waals radii (1.32 Å for H, and at least 2.4 Å for metals) and no surface tensions. The values in a vacuum are on the same structures. There most ions with two or more negative charges don't bind their last electrons, which only the basis holds in. CCSD(T) is a composite estimate of its basis limit in a vacuum, with ωB97M-V's solvation energy added: Hartree–Fock in quadruple zeta, MP2's correlation extrapolated from triple and quadruple zeta (both by PySCF), and Psi4's DLPNO-CCSD(T) less its local MP2 in triple zeta, with its normal cut-offs, but for a tight one on pairs and looser ones on triples. The bases are jun-cc-pV(n+d)Z for H, B to F and Al to Cl, cc-pwCVnZ for the d block, and aug-cc-pwCVnZ less its highest diffuse shell for the heavier p block, with core potentials from Cu on. The d block's outer cores and the heavier p block's d shells are correlated, and other cores are frozen. On 14 small reactions of ours, the local approximation was 0.014 eV (0.6% of their mean size) from canonical CCSD(T) on average, and at most 0.04 eV (3%), and bound every complex a little too weakly.", "charges_and_bond_orders": "Charges, Wiberg's bond orders (both in intrinsic atomic orbitals) and frontier levels are ωB97M-V's in SMD. Atoms are numbered by their lines in that point's own structure, and angles are in degrees.", "free_energies": "A free energy adds to each method's energy the zero-point and thermal terms of a rigid rotor and harmonic oscillator, with Grimme's free-rotor entropy for soft modes, at 1 mol/L. Each state is the lowest arrangement that was found for it, with no symmetry number or entropy of conformers, so values are for one bond. Changes of conformer and of hydrogen bonds, the moves of protons away from an intermediate's centre or within the reactants' and products' complexes, and a metal's uptake of water are all taken to be fast.", "barriers_and_rates": "The barrier is the largest rise in free energy along the path, from the separate reactants, their complex, or any intermediate that is reached before that rise's top. B3LYP-D4, with estimated thermal terms, judges which minima off the path are so reached. But where such a minimum seemed deep enough to raise the barrier, and its way in lay within about 30 kJ/mol of that top, ωB97M-V at 25 °C settles it for all methods. Every method's barrier is along the path that is lowest by ωB97M-V, which needn't be its own lowest. Rates are Eyring's, with no tunnelling or recrossing. The continuum is that of pure water at 25 °C at every temperature, which is a rough stand-in for a hot or concentrated bath, and its own entropy is counted in the energy. Bringing molecules together costs a gas's entropy here, so a barrier from the separate reactants probably grows too fast with temperature, by roughly 15 kJ/mol in 100 K, and these rates give no reliable activation energy."}, "known_errors": "These calculations missed their check against measurements, in every method. On 31 measured rates of molecules in water, ωB97M-V's barriers are 13 kJ/mol (17%) off on average, which is over a hundredfold in rate. It orders 49 of 53 clearly different pairs of molecules' rates rightly, but its differences are about as far off as the measured ones are large. Against 19 etch rates of Si, Ge and their compounds, each taken as one site's barrier, it's 27 kJ/mol (30%) off, and orders only 16 of 21 clear pairs rightly, so it doesn't predict selectivities. Its 22 activation energies are 30 kJ/mol (51%) too low on average. No molecule tested an oxidation, fluoride's attack on Si, or any bond of Si or Ge but Si–O, and nothing tested HfO₂, ZrO₂, a low-k film or any III–V compound but AlN. For bonds of Ge, ωB97M-V rightly makes SiGe slower than Si in TMAH, but with a barrier 40 kJ/mol (46%) too high. That of Ge in H₂O₂ is 57 (83%) too high, which wrongly makes it slower than Si there, though it really etches far faster. The products' complex is the lowest oxidised form that was found, which may lie further steps beyond the last saddle. The search sought only the transfer of the oxidant's O, and not of its Cl, which may be much faster. In our own tests, three new searches in place of the one, with an earlier and less thorough way of following them up, moved 102 barriers by 4 kJ/mol (6%) on average, 13 of them by over 10, and by at most 26. Converging and vibrating the structures again in a triple-zeta basis on every atom moved 21 smaller cases' barriers by 1.2 kJ/mol (1.4%) on average, and by at most 4. The forces leave out the grid's response. Adding it, on a finer grid, moved 34 structures' free energies by 0.3 kJ/mol on average (0.4% of a typical barrier), and by at most 3.", "separate_reactants": {"about": "The zero of every level is the cluster alone at 1 mol/L, and the etchant together with its waters at 1 mol/L, each in the continuum.", "cluster": {"centre": "Si2", "centre's_charge": 1.28, "centre's_neighbours": [{"atoms": "Si2–Ge4", "group": "GeH₃, which leaves", "length_ang": 2.392, "bond_order": 0.92, "charge": 0.14}, {"atoms": "Si2–O1", "group": "OH", "length_ang": 1.658, "bond_order": 0.75, "charge": -0.91, "hydrogen_bonds_accepted": 0, "angle_from_the_leaving_atom": 110}, {"atoms": "Si2–O3", "group": "OH", "length_ang": 1.658, "bond_order": 0.75, "charge": -0.91, "hydrogen_bonds_accepted": 0, "angle_from_the_leaving_atom": 111}, {"atoms": "Si2–H6", "group": "H", "length_ang": 1.477, "bond_order": 0.89, "charge": -0.18, "angle_from_the_leaving_atom": 115}], "highest_filled_eV": -9.667, "lowest_empty_eV": 0.887}, "etchant_with_its_waters": {"molecules": "OCl⁻ + 3 H₂O", "highest_filled_eV": -9.177, "imaginary_modes_counted_as_real_per_cm": ["35i"]}}, "mechanism": "oxidation in several steps", "lowest_path_found": [{"point": "the reactants' complex", "molecules": "GeSiH₆O₂ + OCl⁻ + 3 H₂O", "free_energy_at_25_C_kJ_per_mol": {"ωB97M-V": 14.8, "PBE0-D3(BJ)": 8.3, "r²SCAN-D4": 4.3, "LC-ωPBE-D3(BJ)": 17.7, "ωB97M-V in C-PCM": 8.7}, "energy_without_thermal_terms_by_ωB97M-V_kJ_per_mol": -58.3, "centre": "Si2", "centre's_charge": 1.27, "centre's_neighbours": [{"atoms": "Si2–Ge4", "group": "GeH₃, which leaves", "length_ang": 2.405, "bond_order": 0.89, "charge": 0.1}, {"atoms": "Si2–O1", "group": "OH", "length_ang": 1.642, "bond_order": 0.79, "charge": -0.95, "hydrogen_bonds_accepted": 0, "angle_from_the_leaving_atom": 110}, {"atoms": "Si2–O3", "group": "OH", "length_ang": 1.649, "bond_order": 0.77, "charge": -0.94, "hydrogen_bonds_accepted": 0, "angle_from_the_leaving_atom": 110}, {"atoms": "Si2–H11", "group": "H", "length_ang": 1.482, "bond_order": 0.89, "charge": -0.19, "angle_from_the_leaving_atom": 111}]}, {"point": "saddle 1", "what": "Between the two ends of its descents, Si2–O5 forms.", "unstable_mode_per_cm": "49i", "that_mode_mostly_changes": ["Si2–O5"], "free_energy_at_25_C_kJ_per_mol": {"ωB97M-V": 30.6, "PBE0-D3(BJ)": 36.6, "r²SCAN-D4": 29.7, "LC-ωPBE-D3(BJ)": 38.1, "ωB97M-V in C-PCM": 28.5}, "energy_without_thermal_terms_by_ωB97M-V_kJ_per_mol": -38.7, "centre": "Si2", "centre's_charge": 1.26, "centre's_neighbours": [{"atoms": "Si2–Ge4", "group": "GeH₃, which leaves", "length_ang": 2.398, "bond_order": 0.88, "charge": 0.11}, {"atoms": "Si2–O1", "group": "OH", "length_ang": 1.719, "bond_order": 0.64, "charge": -0.95, "hydrogen_bonds_accepted": 0, "angle_from_the_leaving_atom": 100}, {"atoms": "Si2–O3", "group": "OH", "length_ang": 1.664, "bond_order": 0.73, "charge": -0.93, "hydrogen_bonds_accepted": 0, "angle_from_the_leaving_atom": 115}, {"atoms": "Si2–O5", "group": "O(Cl)", "length_ang": 2.195, "bond_order": 0.25, "charge": -0.71, "hydrogen_bonds_accepted": 2, "angle_from_the_leaving_atom": 84}, {"atoms": "Si2–H11", "group": "H", "length_ang": 1.479, "bond_order": 0.85, "charge": -0.21, "angle_from_the_leaving_atom": 121}], "other_imaginary_modes_counted_as_real_per_cm": ["19i"]}, {"point": "intermediate 1", "what": "an adduct", "molecules": "GeSiH₆O₃Cl⁻ + 3 H₂O", "free_energy_at_25_C_kJ_per_mol": {"ωB97M-V": 22.1, "PBE0-D3(BJ)": 26.4, "r²SCAN-D4": 15.1, "LC-ωPBE-D3(BJ)": 33.6, "ωB97M-V in C-PCM": 22.8}, "energy_without_thermal_terms_by_ωB97M-V_kJ_per_mol": -48.0, "centre": "Si2", "centre's_charge": 1.29, "centre's_neighbours": [{"atoms": "Si2–Ge4", "group": "GeH₃, which leaves", "length_ang": 2.435, "bond_order": 0.82, "charge": 0.09}, {"atoms": "Si2–O1", "group": "OH", "length_ang": 1.699, "bond_order": 0.67, "charge": -0.89, "hydrogen_bonds_accepted": 1, "angle_from_the_leaving_atom": 117}, {"atoms": "Si2–O3", "group": "OH", "length_ang": 1.749, "bond_order": 0.6, "charge": -0.95, "hydrogen_bonds_accepted": 0, "angle_from_the_leaving_atom": 92}, {"atoms": "Si2–O5", "group": "O(Cl)", "length_ang": 1.878, "bond_order": 0.43, "charge": -0.69, "hydrogen_bonds_accepted": 2, "angle_from_the_leaving_atom": 82}, {"atoms": "Si2–H11", "group": "H", "length_ang": 1.486, "bond_order": 0.84, "charge": -0.23, "angle_from_the_leaving_atom": 126}]}, {"point": "saddle 2", "what": "Between the two ends of its descents, Ge4–O5 forms, Si2–Ge4 breaks and O5–Cl6 breaks.", "unstable_mode_per_cm": "259i", "that_mode_mostly_changes": ["O5–Cl6", "Ge4–O5", "Si2–O5"], "free_energy_at_25_C_kJ_per_mol": {"ωB97M-V": 34.7, "PBE0-D3(BJ)": 31.9, "r²SCAN-D4": 9.6, "LC-ωPBE-D3(BJ)": 55.4, "ωB97M-V in C-PCM": 34.1}, "energy_without_thermal_terms_by_ωB97M-V_kJ_per_mol": -34.7, "centre": "Si2", "centre's_charge": 1.34, "centre's_neighbours": [{"atoms": "Si2–Ge4", "group": "GeH₃, which leaves", "length_ang": 2.488, "bond_order": 0.71, "charge": 0.08}, {"atoms": "Si2–O1", "group": "OH", "length_ang": 1.672, "bond_order": 0.72, "charge": -0.94, "hydrogen_bonds_accepted": 0, "angle_from_the_leaving_atom": 116}, {"atoms": "Si2–O3", "group": "OH", "length_ang": 1.735, "bond_order": 0.6, "charge": -0.95, "hydrogen_bonds_accepted": 0, "angle_from_the_leaving_atom": 90}, {"atoms": "Si2–O5", "group": "O(Cl)", "length_ang": 1.832, "bond_order": 0.47, "charge": -0.67, "hydrogen_bonds_accepted": 2, "angle_from_the_leaving_atom": 76}, {"atoms": "Si2–H11", "group": "H", "length_ang": 1.487, "bond_order": 0.83, "charge": -0.24, "angle_from_the_leaving_atom": 128}], "other_changing_bonds": [{"atoms": "Ge4–O5", "length_ang": 2.709, "bond_order": 0.1}, {"atoms": "O5–Cl6", "length_ang": 1.836, "bond_order": 0.86}]}, {"point": "the products' complex", "molecules": "GeSiH₆O₃ + Cl⁻ + 3 H₂O", "free_energy_at_25_C_kJ_per_mol": {"ωB97M-V": -443.5, "PBE0-D3(BJ)": -426.7, "r²SCAN-D4": -439.4, "LC-ωPBE-D3(BJ)": -433.3, "ωB97M-V in C-PCM": -452.5}, "energy_without_thermal_terms_by_ωB97M-V_kJ_per_mol": -528.5, "centre": "Si2", "centre's_charge": 1.65, "centre's_neighbours": [{"atoms": "Si2–Ge4", "group": "GeH₃(O), which leaves", "length_ang": 3.179, "bond_order": 0, "charge": 0.82}, {"atoms": "Si2–O1", "group": "OH", "length_ang": 1.639, "bond_order": 0.78, "charge": -0.93, "hydrogen_bonds_accepted": 0}, {"atoms": "Si2–O3", "group": "OH", "length_ang": 1.638, "bond_order": 0.78, "charge": -0.94, "hydrogen_bonds_accepted": 0}, {"atoms": "Si2–O5", "group": "O(Ge)", "length_ang": 1.643, "bond_order": 0.73, "charge": -0.98, "hydrogen_bonds_accepted": 1}, {"atoms": "Si2–H11", "group": "H", "length_ang": 1.472, "bond_order": 0.85, "charge": -0.21}]}], "barrier": {"at_25_C_kJ_per_mol": {"ωB97M-V": 34.7, "PBE0-D3(BJ)": 36.6, "r²SCAN-D4": 29.7, "LC-ωPBE-D3(BJ)": 55.4, "ωB97M-V in C-PCM": 34.1}, "range_over_the_methods_kJ_per_mol": 25.7, "that_range_as_percent_of_ωB97M-V's_barrier": 74, "by_ωB97M-V_it_runs": "from the separate reactants to saddle 2", "its_parts_by_ωB97M-V_kJ_per_mol": {"energy_in_a_vacuum": -86.1, "the_continuum": 51.4, "zero_point_energy": 11.5, "thermal_enthalpy": -2.1, "minus_T_times_entropy": 60.0}, "the_same_rise_by_the_structures'_B3LYP-D4_kJ_per_mol": 32.4}, "rates": [{"celsius": 25, "barrier_by_ωB97M-V_kJ_per_mol": 34.7, "log10_of_the_rate_per_second_with_1_mol_per_L_of_etchant": {"ωB97M-V": 6.7, "PBE0-D3(BJ)": 6.4, "r²SCAN-D4": 7.6, "LC-ωPBE-D3(BJ)": 3.1, "ωB97M-V in C-PCM": 6.8}, "log10_of_the_dilute_rate_constant_from_the_separate_reactants_by_ωB97M-V_L_per_mol_s": 6.7}, {"celsius": 80, "barrier_by_ωB97M-V_kJ_per_mol": 45.4, "log10_of_the_rate_per_second_with_1_mol_per_L_of_etchant": {"ωB97M-V": 6.2, "PBE0-D3(BJ)": 5.8, "r²SCAN-D4": 6.9, "LC-ωPBE-D3(BJ)": 3.1, "ωB97M-V in C-PCM": 6.2}}], "another_path": {"mechanism": "oxidation in one step", "points": ["the reactants' complex", {"point": "saddle 3", "what": "Between the two ends of its descents, Si2–O5 forms, Ge4–O5 forms, Si2–Ge4 breaks and O5–Cl6 breaks.", "unstable_mode_per_cm": "130i", "that_mode_mostly_changes": ["Si2–O5"], "free_energy_at_25_C_kJ_per_mol": {"ωB97M-V": 35.6, "PBE0-D3(BJ)": 40.5, "r²SCAN-D4": 31.1, "LC-ωPBE-D3(BJ)": 45.0, "ωB97M-V in C-PCM": 33.9}, "energy_without_thermal_terms_by_ωB97M-V_kJ_per_mol": -37.6, "centre": "Si2", "centre's_charge": 1.26, "centre's_neighbours": [{"atoms": "Si2–Ge4", "group": "GeH₃, which leaves", "length_ang": 2.405, "bond_order": 0.87, "charge": 0.12}, {"atoms": "Si2–O1", "group": "OH", "length_ang": 1.654, "bond_order": 0.76, "charge": -0.93, "hydrogen_bonds_accepted": 0, "angle_from_the_leaving_atom": 118}, {"atoms": "Si2–O3", "group": "OH", "length_ang": 1.673, "bond_order": 0.73, "charge": -0.91, "hydrogen_bonds_accepted": 0, "angle_from_the_leaving_atom": 118}, {"atoms": "Si2–O5", "group": "O(Cl)", "length_ang": 2.324, "bond_order": 0.19, "charge": -0.72, "hydrogen_bonds_accepted": 2, "angle_from_the_leaving_atom": 78}, {"atoms": "Si2–H11", "group": "H", "length_ang": 1.502, "bond_order": 0.82, "charge": -0.25, "angle_from_the_leaving_atom": 100}], "other_changing_bonds": [{"atoms": "Ge4–O5", "length_ang": 2.974, "bond_order": 0}]}, "the products' complex"], "barrier_at_25_C_kJ_per_mol": {"ωB97M-V": 35.6, "PBE0-D3(BJ)": 40.5, "r²SCAN-D4": 31.1, "LC-ωPBE-D3(BJ)": 45.0, "ωB97M-V in C-PCM": 33.9}}, "net_reaction": {"about": "That bond's reaction with the neutral reagent, between separate molecules in the continuum with no explicit water, each at 1 mol/L but for water, which is pure. The path's own products may differ from these, as by taking up water. Against eight measured equilibria, ωB97M-V's net reactions are 28 kJ/mol (109%) too favourable for the four in which HF replaces a borate's OH, and 6 (47%) off on average for the rest.", "smiles": "OCl + O[SiH](O)[GeH3] >> Cl + O[SiH](O)[O][GeH3]", "free_energy_at_25_C_kJ_per_mol": {"ωB97M-V": -390.0, "PBE0-D3(BJ)": -370.1, "r²SCAN-D4": -384.4, "LC-ωPBE-D3(BJ)": -386.6, "CCSD(T)": -391.4, "ωB97M-V in C-PCM": -390.3}, "energy_without_thermal_terms_by_ωB97M-V_kJ_per_mol": -393.7}, "starts_in_the_search": 8252, "series": ["Si–GeH₃, with H or OH on the centre, in which what changes is the number of OH groups on the centre", "SiH(OH)₂–GeH₃ with each etchant"], "structures_ang": {"the separate cluster": ["O -0.442 -1.701 1.087", "Si 0.398 -0.875 -0.080", "O 1.960 -0.558 0.377", "Ge -0.744 1.148 -0.652", "H -0.823 -1.207 1.831", "H 0.532 -1.844 -1.187", "H 2.138 0.203 0.952", "H -0.826 2.081 0.575", "H -0.011 1.902 -1.780", "H -2.182 0.850 -1.123"], "the reactants' complex": ["O 0.472 -0.907 1.878", "Si 0.465 -1.968 0.625", "O 1.582 -1.621 -0.538", "Ge -1.729 -2.097 -0.350", "O -0.275 1.472 1.248", "Cl -1.052 2.349 2.476", "O 2.051 2.316 0.319", "O -1.322 1.544 -1.177", "O 1.258 0.712 -1.824", "H 0.143 0.040 1.691", "H 0.877 -3.278 1.182", "H 1.457 -0.778 -1.063", "H -1.687 -1.999 -1.893", "H -2.421 -3.437 -0.005", "H -2.665 -0.972 0.150", "H 2.744 1.906 0.857", "H 1.191 2.060 0.765", "H -2.034 0.889 -1.229", "H -1.029 1.533 -0.218", "H 0.300 0.934 -1.745", "H 1.672 1.300 -1.149"], "saddle 1": ["O 1.821 2.171 1.805", "Si 1.028 1.250 0.588", "O 0.992 -0.211 1.383", "Ge -1.075 2.399 0.491", "O 0.230 0.104 -1.105", "Cl 0.323 0.930 -2.587", "O 1.835 -2.061 -1.428", "O -2.022 -1.317 -1.066", "O -0.653 -2.413 1.032", "H 1.364 2.220 2.658", "H 2.076 1.509 -0.422", "H 0.404 -0.952 1.109", "H -2.288 1.460 0.288", "H -1.357 3.195 1.795", "H -1.149 3.444 -0.651", "H 1.813 -2.523 -0.577", "H 1.249 -1.272 -1.290", "H -2.015 -1.873 -1.859", "H -1.210 -0.740 -1.143", "H -0.142 -3.170 0.709", "H -1.224 -2.149 0.269"], "intermediate 1": ["O -1.752 1.094 0.810", "Si -0.189 0.699 1.346", "O 0.201 2.257 2.038", "Ge 1.624 0.869 -0.270", "O -0.360 -1.006 0.575", "Cl -1.552 -2.084 1.262", "O 1.882 -2.683 0.737", "O -0.761 -1.543 -2.106", "O -2.517 0.670 -1.836", "H -2.031 1.975 1.101", "H -0.103 0.058 2.684", "H 0.308 2.988 1.411", "H 1.708 -0.124 -1.454", "H 1.591 2.289 -0.897", "H 2.989 0.770 0.461", "H 1.117 -2.070 0.668", "H 2.571 -2.266 0.199", "H 0.037 -1.287 -2.593", "H -0.539 -1.354 -1.164", "H -2.271 0.843 -0.899", "H -1.954 -0.097 -2.075"], "saddle 2": ["O 1.901 0.293 1.138", "Si 0.710 -0.880 1.086", "O 1.755 -2.257 1.231", "Ge 0.042 -1.642 -1.185", "O -0.690 0.217 0.645", "Cl -1.242 1.428 1.909", "O -0.586 2.110 -1.370", "O -3.225 -0.984 0.359", "O 1.628 2.868 0.084", "H 1.693 1.201 0.821", "H 0.073 -1.197 2.393", "H 2.415 -2.358 0.528", "H 1.349 -2.075 -1.908", "H -0.819 -2.928 -1.065", "H -0.709 -0.725 -2.181", "H -0.373 1.695 -2.220", "H -0.678 1.355 -0.743", "H -3.085 -1.770 -0.189", "H -2.331 -0.585 0.440", "H 1.322 3.518 0.733", "H 0.851 2.716 -0.506"], "the products' complex": ["O 2.735 0.052 0.151", "Si 1.689 1.131 -0.504", "O 0.930 2.047 0.622", "Ge -0.845 0.848 -2.402", "O 0.592 0.304 -1.406", "Cl 1.592 -1.784 2.372", "O -0.187 -2.143 -0.249", "O -0.550 0.566 2.307", "O -2.370 -0.746 0.675", "H 2.416 -0.553 0.868", "H 2.483 2.043 -1.343", "H 0.339 1.563 1.267", "H -1.525 -0.463 -2.805", "H -1.715 1.729 -1.496", "H -0.271 1.621 -3.598", "H 0.357 -2.164 0.570", "H 0.158 -1.362 -0.734", "H 0.085 -0.171 2.454", "H -1.270 0.151 1.773", "H -2.980 -1.327 1.153", "H -1.663 -1.345 0.324"], "saddle 3": ["O -1.902 -0.046 1.314", "Si -0.428 0.624 1.650", "O 0.611 -0.198 2.671", "Ge 0.549 2.111 0.031", "O 0.435 -0.861 0.084", "Cl 0.295 -2.545 0.393", "O -0.469 -0.834 -2.418", "O 3.122 -0.554 -0.147", "O -2.797 -1.225 -1.022", "H -2.068 -0.542 0.478", "H -0.881 1.625 2.674", "H 1.163 -0.867 2.238", "H -0.126 3.501 0.169", "H 2.053 2.340 0.325", "H 0.448 1.728 -1.461", "H -0.056 -0.772 -1.509", "H -0.409 0.064 -2.777", "H 3.275 0.396 -0.035", "H 2.136 -0.647 -0.072", "H -2.034 -1.115 -1.641", "H -2.916 -2.184 -0.943"]}, "run_times": ["search by a learned potential (OrbMol-v2) plus a model of solvation, 3 runs (11 to 21 atoms): 77 to 989 s each on 16 vCPUs (AMD EPYC).", "convergence of saddles, with the descents to their ends, by B3LYP-D4 in C-PCM water, in PySCF, 3 runs (21 atoms): 617 to 913 s each on 8 vCPUs (AMD EPYC, Intel Xeon).", "relaxation of the lowest candidates by B3LYP-D4 in C-PCM water, in PySCF, 3 runs (21 atoms): 365 to 428 s each on 8 vCPUs (AMD EPYC, Intel Xeon).", "vibrations by B3LYP-D4 in C-PCM water, in PySCF, 6 runs (21 atoms): 452 to 676 s each on 16 vCPUs (AMD EPYC, Intel Xeon).", "search by a learned potential (OrbMol-v2) plus a model of solvation, 3 runs (2 to 10 atoms): 9 to 215 s each on 4 vCPUs (AMD EPYC).", "relaxation of the lowest candidates by B3LYP-D4 in C-PCM water, in PySCF, 5 runs (2 to 11 atoms): 16 to 210 s each on 4 vCPUs (AMD EPYC, Intel Xeon).", "vibrations by B3LYP-D4 in C-PCM water, in PySCF, 5 runs (2 to 11 atoms): 7 to 218 s each on 4 vCPUs (AMD EPYC).", "def2-TZVPD single points in PySCF, in four functionals in SMD water, and in ωB97M-V also in C-PCM and a vacuum, 11 runs (2 to 21 atoms): 9 to 771 s each on 4 vCPUs (AMD EPYC, Intel Xeon)."]}